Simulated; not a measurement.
{"formula": "MgMnRh2", "space_group": "P4/mmm", "property": "Bader charges", "method": {"name": "r²SCAN, with Bader's analysis of the density", "program": "our DFT code", "known_error": "In our tests on over 100 crystals, our DFT code's and VASP's mean charges of an element differed by 0.01 e in the median, and by about 0.3 e at most, in perchlorates, where our DFT code's match a calculation with all the electrons."}, "notes": ["A Bader charge is not an oxidation state: in a salt it's usually smaller, and in an alloy it also counts how the atoms share the space.", "Our own script averages the atoms' charges, and gives any maximum of the density on a bond between two like atoms of a non-metal or metalloid to those atoms.", "Electrons between the atoms, as in an electride, count as an atom's unless the density has a maximum there.", "The remaining notes are on the crystal's structure and ground state.", "r²SCAN can give a metal moments that are too large, or that the real one lacks, and can choose the wrong order."], "caution": "The crystal's structure or ground state is in some doubt; see the notes after the results.", "structure": {"cell": {"a": 3.051, "c": 6.135}, "sites": [["Mg", "1a", 0, 0, 0], ["Mn", "1b", 0, 0, 0.5], ["Rh", "2h", 0.5, 0.5, 0.2599]], "relaxed_in": "r²SCAN", "starting_structure": "a calculated one from the Open Quantum Materials Database"}, "values": {"mean_charges_e": {"Mg": 1.58, "Mn": 0.82, "Rh": -1.2}, "mean_basin_volumes_Å3": {"Mg": 5.1, "Mn": 10.5, "Rh": 20.8}}, "ground_state": {"method": "r²SCAN", "program": "our DFT code", "energy_above_hull_meV_per_atom": 0, "magnetic_order": "antiferromagnetic"}, "notes_on_the_results": {"notes": ["The remaining notes are on the crystal's structure and ground state.", "In its magnetic order, a distortion shifts atoms by up to 0.02 Å, which is averaged out in the structure that is given."]}, "run_times": {"this_property": ["Our DFT code, r²SCAN single point with Bader charges (16 atoms, 384 k-points, spin-polarised): 40 s on 16 vCPUs (AMD EPYC)."]}}